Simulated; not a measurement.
{"property": "core-level binding energies and their shifts (XPS)", "surface": "TiN(111), with a full layer of O in the places of the next N, and H on one O in three", "species": "AlEt3 (triethylaluminium), adsorbed whole. Its Al is bonded to 1 O of the surface.", "structure_from": "r²SCAN+rVV10 in our DFT code relaxed it, after a search with a learned potential. It's the lowest structure found in which the adsorbate stays whole, and its reactions, which may lead lower, weren't searched for. In that functional it lies at -1.79 eV from the clean slab and the free adsorbate.", "series": ["Core levels after adsorption of compounds of Al on TiN(111), with a full layer of O in the places of the next N, and H on one O in three, changing the ligands", "Core levels after adsorption of AlEt3 on the metals, nitrides and oxides that meet in selective deposition, changing the surface", "Core levels after adsorption of AlEt3 on TiN(111), changing how the surface is ended"], "slab": "The slab was cut from the bulk crystal, with 7 atomic layers, of which 4 are Ti. The lowest 3 are held at the bulk's places. A held layer of O covers its back. Here its cell has 48 Ti, 36 N, 24 O, 19 H, Al and 6 C in all, on 0.93 nm², which makes 1.08 of the added species per nm². The full, ordered layer is an idealised ending.", "definition": "A binding energy is the energy that takes one electron out of that atom's core shell, with the other electrons relaxed and the nuclei held, as in the main line of an X-ray photoelectron spectrum (XPS). It counts from the Fermi level. For a shift from a gas, the clean face's work function is added. A shift is this line less the other, so that a positive one is a higher binding energy. Its initial-state part is the change in the depth of the shell's Kohn–Sham level without a hole, and its final-state part is the rest, which is negative where the hole is better screened. Satellites, multiplets and vibrations are left out.", "method": "Plane-wave PAW DFT in VASP 6.6.1, in r²SCAN, RPBE and PBEsol, all on that one structure, with a cutoff of 450 eV, real-space projectors, Gaussian smearing of 0.15 eV, a shifted 3×3 mesh, and the Coulomb kernel cut off across the vacuum. The PAW files are Ti_sv, N_GW, O, H, Al_GW and C. Each energy is the difference of two self-consistent total energies, with and without the hole (ΔSCF). The hole is spherical and has no spin, and the rest of the core is frozen. The runs have no spin. The electron goes to the Fermi level. Our own classical correction, for a charge and its mirror image with the calculated dipole, takes out the repulsion of the hole's periodic images. Charges are Bader's, from critic2, and count the hole's own. They're only a rough guide to a shift, since a hole makes its atom's basin swell, and the border between two atoms of one element moves easily. So a species' gain of Bader electrons overstates what the hole draws from the slab, most of all where its atom is bonded to the surface. A bond here is a distance within about 0.4 Å of the sum of two covalent radii.", "scale": "The calculation gives only differences, so each functional is made to match one measured line of each element, which no shift depends on: Al 2p3/2 at 72.7 eV from the Fermi level in aluminium (as given by Preobrajenski et al., 2021); C 1s at 290.84 eV in CH4 gas (as given by Wang and Chong, 2025); O 1s at 539.9 eV in H2O gas (as given by Ozaki et al., 2016); N 1s at 405.52 eV in NH3 gas (as given by Jana and Herbert, 2023); Ti 2p3/2 at 453.8 eV from the Fermi level in titanium (as given by the X-Ray Data Booklet).", "known_errors": "Our lab check was on faces of metals, clean and with atoms or small molecules. r²SCAN missed 19 measured shifts of the substrate's own top atoms by 0.07 eV on average, or 20% of their mean size (RPBE by 0.06 eV and PBEsol by 0.06 eV), and by 0.1 at most, and had the right sign in 15 of the 15 of 0.2 eV or more. It missed 34 binding energies by 0.20 eV on average, or 0.05% (RPBE by 0.26 eV and PBEsol by 0.27 eV), and by 0.7 at most. In a change of those from one species or surface to another it missed by 0.29 eV, or 23% of the changes' mean size. That met our own marks. It had no case like this one, with such a species on this sort of substrate, so these values' errors may be larger. The scale of Al and Ti is set in a metallic crystal, and carries over to other materials less well. On such scales r²SCAN's binding energies of gases were off from measurements by -0.1 to +0.1 eV for Sn, -1.2 to -0.3 eV for Ti, -1.1 to -0.3 eV for Cr, +0.3 to +0.4 eV for Fe and +0.2 to +0.9 eV for Co (at most 0.3%), and no other element was tested. A distance between such a line and another element's has that error too, and shifts between like compounds should be surer. On the molecules by which we chose the PAW files, r²SCAN's shifts differed on average from those of all-electron PySCF, whose whole core relaxes, by 0.15 eV for Al (6%; 6 molecules; 0.09 eV in the final-state part alone), 0.05 eV for C (1%; 10 molecules; 0.03 eV in the final-state part alone), 0.03 eV for O (2%; 8 molecules; 0.05 eV in the final-state part alone), 0.04 eV for N (1%; 8 molecules; 0.02 eV in the final-state part alone) and 0.09 eV for Ti (3%; 3 molecules; 0.10 eV in the final-state part alone). In tests on Al, Cu or Ru, a line moved by 0.02 eV on average and 0.07 at most with the holes twice as far apart, at the same coverage (6 holes, in PBEsol); by 0.01 eV on average and 0.02 at most with a finer k-mesh (6 holes, in PBEsol); by 0.04 eV on average and 0.14 at most with a cutoff of 600 eV and exact projectors (6 holes, in r²SCAN). At the top of a tall species the holes' distance moved one by 0.11 eV. No thicker slab of a metal was tested. No shift of a surface species from a free molecule was checked against measurements, and such a one also has the error of the face's vacuum level. The lines are for this coverage, and include the field of the species in the other cells. In three PBEsol tests outside metals, a quarter of the coverage moved a line by 0.14 to 0.37 eV, or 14 to 27% of the species' change to the vacuum level. A line also depends on its structure: bonds 0.02 Å shorter moved one molecule's Hf 4f by 0.22 eV.", "substrate": {"about": "Its own lines are of a hole in a supercell of 128 atoms of the bulk crystal, at the slab's calculated lattice. The scales' crystals have lattices of their own, so even a pure metal's line can differ a little from the one that sets its scale.", "binding_energy_eV": {"Ti 2p3/2": {"r²SCAN": 454.73, "RPBE": 454.75, "PBEsol": 454.76}, "N 1s": {"r²SCAN": 397.22, "RPBE": 397.22, "PBEsol": 397.43}}, "clean_face's_work_function_eV": {"r²SCAN": 3.48, "RPBE": 3.35, "PBEsol": 3.56}, "work_function_with_the_species_in_r²SCAN_eV": 4.51}, "lines": [{"line": "Al 2p3/2", "atom": "Al1", "which_is": "Al in AlEt3, bonded to 3 C, and to O of the surface", "atoms_like_it_with_itself": 1, "bond_lengths_ang": {"C": [2.01, 2.01, 2.01], "surface O": [1.91]}, "height_over_the_clean_face's_outermost_heavy_atom_ang": 1.9, "binding_energy_eV": {"r²SCAN": 72.62, "RPBE": 72.62, "PBEsol": 72.5}, "shifts": [{"from": "free AlEt3's Al bonded to 3 C", "eV": {"r²SCAN": -2.81, "RPBE": -2.88, "PBEsol": -2.81}, "initial-state_part_in_r²SCAN_eV": -1.14, "final-state_part_in_r²SCAN_eV": -1.67}], "in_r²SCAN": {"bader_charge_without_and_with_the_hole_e": [2.31, 2.4], "species'_gain_of_bader_electrons_with_the_hole": 0.29, "correction_for_the_hole's_images_already_included_eV": -0.21}}, {"line": "C 1s", "atom": "C2", "which_is": "C in AlEt3, bonded to 2 H, C and Al", "atoms_like_it_with_itself": 3, "bond_lengths_ang": {"H": [1.1, 1.1], "C": [1.54], "Al": [2.01]}, "height_over_the_clean_face's_outermost_heavy_atom_ang": 2.7, "doubt": "With a hole in every cell the work function is under 2 eV, so the species probably draws too many electrons. In one such test, putting the holes twice as far apart cut those by 30%, and the line by 0.11 eV.", "binding_energy_eV": {"r²SCAN": 283.62, "RPBE": 283.68, "PBEsol": 283.73}, "shifts": [{"from": "free AlEt3's C bonded to 2 H, C and Al", "eV": {"r²SCAN": -2.26, "RPBE": -2.3, "PBEsol": -2.19}, "initial-state_part_in_r²SCAN_eV": -0.88, "final-state_part_in_r²SCAN_eV": -1.38}], "in_r²SCAN": {"bader_charge_without_and_with_the_hole_e": [-0.65, -1.27], "species'_gain_of_bader_electrons_with_the_hole": 0.2, "correction_for_the_hole's_images_already_included_eV": -0.31}}, {"line": "C 1s", "atom": "C3", "which_is": "C in AlEt3, bonded to 3 H and C", "atoms_like_it_with_itself": 3, "bond_lengths_ang": {"H": [1.09, 1.09, 1.09], "C": [1.54]}, "height_over_the_clean_face's_outermost_heavy_atom_ang": 2.9, "doubt": "With a hole in every cell the work function is under 2 eV, so the species probably draws too many electrons. In one such test, putting the holes twice as far apart cut those by 30%, and the line by 0.11 eV.", "binding_energy_eV": {"r²SCAN": 284.56, "RPBE": 284.67, "PBEsol": 284.57}, "shifts": [{"from": "free AlEt3's C bonded to 3 H and C", "eV": {"r²SCAN": -2.3, "RPBE": -2.28, "PBEsol": -2.24}, "initial-state_part_in_r²SCAN_eV": -0.97, "final-state_part_in_r²SCAN_eV": -1.33}], "in_r²SCAN": {"bader_charge_without_and_with_the_hole_e": [-0.01, -1.08], "species'_gain_of_bader_electrons_with_the_hole": 0.18, "correction_for_the_hole's_images_already_included_eV": -0.35}}, {"line": "O 1s", "atom": "O4", "which_is": "surface O bonded to 3 Ti, and to Al of the species", "atoms_like_it_with_itself": 1, "bond_lengths_ang": {"Ti": [2.07, 2.07, 2.07], "species Al": [1.91]}, "height_over_the_clean_face's_outermost_heavy_atom_ang": 0.0, "binding_energy_eV": {"r²SCAN": 530.87, "RPBE": 530.73, "PBEsol": 530.93}, "in_r²SCAN": {"bader_charge_without_and_with_the_hole_e": [-1.43, -0.91], "correction_for_the_hole's_images_already_included_eV": -0.02}}], "agreement_of_the_functionals": {"shifts_whose_sign_they_agree_on": 3, "shifts_whose_sign_they_disagree_on": 0, "their_mean_span": "0.08 eV, or 3% of the shifts' mean size"}, "clean_face's_top_atoms'_binding_energies_in_r²SCAN_eV": ["O bonded to H and 3 Ti, 0.0 Å deep: 532.67", "O bonded to 3 Ti, 0.1 Å deep: 530.14"], "structure": {"about": "In Å, with z along the outward normal. The atoms with lines are numbered, and the rest of the species and the slab's nearest atoms follow.", "cell_ang": [[10.347, 0.0, 0.0], [-5.174, 8.961, 0.0], [0.0, 0.0, 24.0]], "atoms": ["Al1 0.00 0.00 0.00", "C2 0.07 1.85 0.78", "C3 1.42 2.57 0.94", "O4 0.00 0.00 -1.91", "C -2.94 -0.06 0.95", "C -1.64 -0.87 0.78", "H -3.63 -0.52 1.66", "H -2.72 0.95 1.31", "H -3.49 0.07 0.01", "H -1.86 -1.91 0.51", "H -1.22 -1.01 1.79", "H 1.81 2.98 0.00", "H 1.38 3.40 1.66", "H 2.19 1.88 1.30", "H -0.26 1.56 1.79", "H -0.72 2.57 0.52", "C 1.52 -2.52 0.95", "C 1.57 -0.99 0.78", "H 0.54 -2.83 1.31", "H 1.68 -3.06 0.01", "H 2.27 -2.89 1.66", "H 2.59 -0.66 0.51", "H 1.48 -0.55 1.79", "H -2.42 -1.44 -1.00", "H -0.04 2.80 -1.00", "H 2.44 -1.37 -1.00", "Ti -1.71 0.06 -3.08", "Ti 0.80 -1.50 -3.09", "Ti 0.90 1.45 -3.08", "O -2.58 -1.49 -1.96", "O -0.01 2.98 -1.96", "O 2.58 -1.48 -1.96", "O -0.01 -2.98 -2.05", "O -2.58 1.50 -2.05", "O 2.58 -4.48 -2.05", "O 2.58 1.48 -2.05", "O 2.59 4.48 -2.05", "O -5.18 0.01 -2.05", "N -0.87 -1.49 -4.25", "N -0.86 1.50 -4.25", "N 1.73 -0.01 -4.25", "Ti 0.89 -4.40 -3.05", "Ti 3.37 2.98 -3.06", "Ti -4.26 1.43 -3.06", "H 5.17 2.98 -0.96", "Ti 3.49 -3.04 -3.04", "Ti 0.90 4.55 -3.04"]}, "run_times": ["the ground state of a slab in VASP, in PBEsol and then RPBE and then r²SCAN (134 atoms): 3,840 s on 16 vCPUs (AMD EPYC).", "a core hole of a slab in VASP, in PBEsol and then RPBE and then r²SCAN, 4 runs (134 atoms): 2,735 to 3,508 s each on 16 vCPUs (AMD EPYC, Intel Xeon)."]}